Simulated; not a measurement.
{"formula": "NaCaAlCl6", "space_group": "P312", "property": "effective masses", "method": {"name": "r²SCAN+rVV10 without spin–orbit coupling or phonons, as the bare bands' conductivity masses, averaged over each edge's carriers at 300 K", "program": "The DFT code and BoltzTraP2 26.3.1", "known_error": "We have no test on bands as narrow as its holes', whose masses depend strongly on the functional, and whose real carriers often hop as small polarons, while in our tests the electrons' masses of 12 semiconductors were 8% off HSE06's."}, "notes": ["A carrier's mass is the harmonic mean over directions.", "The distance to the next band is the least at one k-point, among the states within 0.1 eV of the edge.", "Coordinates of k are in the reciprocal axes of the conventional cell.", "The remaining notes are on the crystal's structure and ground state.", "The gap of a halide in r²SCAN+rVV10 is typically 25 to 35% too narrow, by our tests."], "values": {"electron_mass_mₑ": 0.52, "electron_masses_by_direction_mₑ": {"in the ab plane": 0.52, "along c": 0.51}, "electron_density_of_states_mass_mₑ": 0.51, "effective_density_of_conduction_states_at_300_K_per_cm3": 9e+18, "conduction_bottom_at": "Γ", "distance_to_the_next_conduction_band_eV": 1.81, "hole_mass_mₑ": 4.4, "hole_masses_by_direction_mₑ": {"in the ab plane": 32, "along c": 1.6}, "hole_density_of_states_mass_mₑ": 12, "effective_density_of_valence_states_at_300_K_per_cm3": 1.1e+21, "valence_top_at": "near k = (0.18, 0.02, 0)", "distance_to_the_next_valence_band_eV": 0.0}, "structure": {"cell": {"a": 6.539, "c": 5.924}, "sites": [["Na", "1a", 0, 0, 0], ["Ca", "1d", "1/3", "2/3", 0.5], ["Al", "1f", "2/3", "1/3", 0.5], ["Cl", "6l", 0.3765, 0.0421, 0.7306]], "relaxed_in": "r²SCAN+rVV10", "starting_structure": "a calculated one from the Alexandria database"}, "ground_state": {"method": "r²SCAN+rVV10", "program": "dft", "energy_above_hull_meV_per_atom": 45, "magnetic_order": "none"}, "notes_on_the_results": {"notes": ["The valence band comes within 0.02 eV of its top at Γ too."]}, "run_times": {"this_property": ["r²SCAN+rVV10 single point with band energies, 2 runs (9 atoms, 4×4×4 k-mesh): 5 s (bands at 1 k-point) and 13 s (bands at 44 k-points) on 4 vCPUs (Intel Xeon).", "r²SCAN+rVV10 single point with band energies, 4 runs (9 atoms, 4×4×4 k-mesh): from 11 s (bands at 271 k-points) to 16 s (bands at 253 k-points) on 16 vCPUs (Intel Xeon), summing to 55 s.", "BoltzTraP2, band interpolation and Boltzmann transport (9 atoms, 6 bands, 536 irreducible k-points): 6 s on 4 vCPUs (AMD EPYC).", "Together these used 16 vCPU-minutes."]}}